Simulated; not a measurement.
{"step": "Co(CH3CH(CH2)CH3)(tmeda)Cl* → Co(CH3C(CH2)CH3)(tmeda)Cl* + H*", "abbreviations": {"CH3CH(CH2)CH3": "isobutyl, C4H9", "tmeda": "tetramethylethylenediamine, C6H16N2"}, "face": "CoAl(110)", "about": "Part of a network of reactions for the thermal atomic layer deposition of CoAl on itself. The slab was cut from the crystal at rev-vdW-DF2's lattice (a = 2.839 Å), and is 6.2 Å thick, with its lowest 50% of atoms held and Al and Co outermost. It's the face that NiAl and RhAl have lowest in rev-vdW-DF2, and its surface energy is 5% above that of CoAl's own lowest, (210), at the middle of the film's range of chemical potentials. In rev-vdW-DF2's tests of this slab with Cl, CO and an adatom, a finer k-mesh than the energies' moved an energy of adsorption by up to 0.02 eV (0.8%), a wider cell (where the site was the same) by 0.006 eV (0.3%), and more held layers by 0.04 eV (1.9%), where the percentages are of those energies' mean size. The clean slab has no moment in rev-vdW-DF2, but r²SCAN+rVV10 has a magnetic state that is 41 meV an atom lower, which isn't used.", "method": "Plane-wave PAW DFT in our DFT code. rev-vdW-DF2 made the structures and vibrations, from starts that learned potentials proposed, and r²SCAN+rVV10, optB88-vdW and RPBE are single points on those structures. optB88-vdW is close kin to rev-vdW-DF2, so their agreement shows little, and RPBE has no dispersion, so it binds large fragments too weakly. A star marks what is adsorbed. Each fragment is alone in its cell on a clean face, where a film that grows is crowded and rough. Energies are electronic, with no zero-point energy unless they say so. The slab is Al56Co56, with its lowest 56 atoms held, in a cell of 1.60 nm² by 27.5 Å, with a dipole correction. Its k-mesh is 2×2 shifted for structures and 2×2 shifted for energies, which are extrapolated from a Gaussian smearing of 0.2 eV. Each energy had a search for lower electronic states. rev-vdW-DF2's also tested for a magnet, and the other methods have spin only where it found one. Wavenumbers are with the slab held still, so by the reduced mass the stretch of a bond to one of its atoms is too low, by up to about half where that atom is much the lighter. Reactants and products are each at their lowest found, and apart, from runs that aren't among those timed here. Atoms count as bonded within 1.22 times the sum of their covalent radii plus 0.1 Å, and hollows of different stacking aren't told apart.", "search": "The learned potential PET-MAD began 18 scans and 40 guesses with the bonds half made, and refined the lowest, which it also tried at 24 other places. Another learned potential climbed from 32 copies of the lowest tops. A second search began from a low pose of Co(CH3CH(CH2)CH3)(tmeda)Cl* that DFT had relaxed, and DFT also tried pulling that apart. DFT tried 6 of the lowest paths, and a lower one may exist. Moves between sites and conformers are taken to be faster than the step. One calculator jumped between all these structures, which is the likely cause of any warning on its trajectory's energy.", "known_errors": ["Against 15 barriers of small molecules on Ru, Rh, Ir and NiAl, derived from measurements (three are those of functionals that match molecular beams, one of them RPBE), the mean absolute error was 0.41 eV (46% of the mean size) in rev-vdW-DF2, 0.50 (55%) in r²SCAN+rVV10, 0.35 (39%) in optB88-vdW and 0.16 (18%) in RPBE. On average rev-vdW-DF2 put the 7 from the gas 0.56 eV (77%) too low, the 5 splittings on the surface 0.29 eV (31%) too low and the 3 recombinations 0.28 eV (22%) too high. In rev-vdW-DF2, 29 differences between them of over 0.2 eV (0.87 on average) were 58% off, and 86% had the right sign. So rev-vdW-DF2 missed our pass mark (0.2 eV and 25%, with differences under 50% off and 85% right in sign). RPBE met it. Trends between faces are barely tested. No measured case had a halogen, a precursor or a large ligand, or was on Mo or a silicide.", "In all 26 whole reactions that were checked against tabulated enthalpies (of metal halides, carbonyls and RuO₄), all four methods put the way from the gaseous precursor to the film too far uphill, by a mean 1.6 to 1.9 eV a molecule (47% to 57% of the mean size). Their spread doesn't show this error, and how it's shared among the steps is unknown.", "A random 162 steps were searched again on PET-MAD alone, about three times as hard and from another seed. In rev-vdW-DF2 its top was over 0.1 eV lower (about 14% of a typical barrier) in 24, and that much higher in 11. Only 10 of the lower ones were converged saddles that lead to the products, and those were at most 0.5 eV lower.", "As a test of the program alone, VASP made r²SCAN+rVV10 single points on the same structures for 1099 steps of smaller fragments without spin. Its barriers differed from our DFT code's by a mean 0.004 eV (0.6% of their mean size), and by at most 0.03."], "outcome": "The top is a saddle that was converged on DFT's forces, with a negative curvature along its mode. DFT relaxations from its two sides gave the structures before and after it. Those could stop at 0.05 eV/Å, so either may be a shelf and no true minimum.", "top_above_the_reactants_eV": {"rev-vdW-DF2": 0.72, "optB88-vdW": 0.86, "RPBE": 0.89}, "reaction_energy_eV": {"rev-vdW-DF2": -0.21, "optB88-vdW": 0.0, "RPBE": 0.41, "signs": "differ, but only by RPBE's"}, "rates": {"about": "By transition-state theory, at kT/h over the highest in free energy of the top and the two sides, with no tunnelling, diffusion or count of equivalent paths. Where two fragments meet, a constant is per site, and is to be multiplied by both coverages. The adsorbate's atoms vibrate harmonically on a rigid slab, with imaginary modes and those under 50 cm⁻¹ raised to that, which understates the entropy of what is loosely bound.", "°C": [200, 300, 400], "forward": {"rev-vdW-DF2_zero_point_change_to_the_top_eV": -0.1, "rev-vdW-DF2_prefactor_over_the_top_at_300_°C_per_s": "6.6e+12", "log10_rate_constant_per_s": {"rev-vdW-DF2": [6.2, 7.4, 8.3], "r²SCAN+rVV10": [5.6, 6.9, 7.8], "optB88-vdW": [4.6, 6.1, 7.2], "RPBE": [4.3, 5.9, 7.0], "range": [1.9, 1.5, 1.3], "range_without_RPBE": [1.6, 1.3, 1.1]}}, "backward": {"rev-vdW-DF2_zero_point_change_to_the_top_eV": 0.07, "rev-vdW-DF2_prefactor_over_the_top_at_300_°C_per_s": "5.5e+13", "log10_rate_constant_per_s": {"rev-vdW-DF2": [3.0, 4.9, 6.3], "r²SCAN+rVV10": [0.9, 3.2, 4.8], "optB88-vdW": [3.7, 5.5, 6.7], "RPBE": [7.7, 8.8, 9.6], "range": [6.8, 5.6, 4.8], "range_without_RPBE": [2.8, 2.3, 1.9]}}}, "in_rev-vdW-DF2": {"apart": {"Co(CH3CH(CH2)CH3)(tmeda)Cl*": "Co to 2 Al and 2 Co; C to 1 Co; H to 1 Co; Cl to 1 Al", "Co(CH3C(CH2)CH3)(tmeda)Cl*": "Co to 2 Al and 2 Co; C to 1 Al and 2 Co; H to 1 Co (×3); N to 1 Al; Cl to 1 Al and 2 Co", "H*": "H to 2 Co"}, "along_the_path": {"before": {"eV_against_the_top_on_the_structures_mesh": -0.37, "parting_C5–H6_Å": 1.15, "bonded": "Co to 2 Al and 2 Co; C to 1 Co; H to 1 Co; Cl to 1 Al and 2 Co"}, "top": {"eV_against_the_top_on_the_structures_mesh": 0.0, "parting_C5–H6_Å": 1.53, "bonded": "Co to 2 Al and 2 Co; C to 1 Co (×2); H to 1 Co; Cl to 1 Al and 2 Co"}, "after": {"eV_against_the_top_on_the_structures_mesh": -0.54, "parting_C5–H6_Å": 2.39, "bonded": "Co to 2 Al and 2 Co; C to 1 Co (×2); H to 2 Co; Cl to 1 Al and 2 Co"}}, "at_the_top": {"bonds_to_the_slab_Å": {"Co1–Al(s)": [2.33, 2.42], "Co1–Co(s)": [2.53, 2.68], "C2–Co(s)": [2.08], "C5–Co(s)": [2.22], "H6–Co(s)": [1.52], "Cl39–Co(s)": [2.35, 2.4], "Cl39–Al(s)": [2.83]}, "own_bonds_Å": {"Co1–C2": 2.19, "Co1–H4": 1.69, "C2–H4": 1.16, "C2–C5": 1.52, "C5–C7": 1.53, "C5–C11": 1.53, "Co1–N19": 2.16, "C15–N19": 1.48, "N19–C20": 1.49, "N19–C24": 1.5, "C24–C27": 1.52, "C27–N30": 1.46, "N30–C31": 1.46, "N30–C35": 1.46, "Co1–Cl39": 2.43}, "bader_charge_e": -1.15, "bader_charges_e": {"Co1": -0.14, "C2": -0.27, "C5": -0.08, "C7": 0.01, "C11": 0.01, "C15": 0.3, "N19": -0.94, "C20": 0.28, "C24": 0.28, "C27": 0.32, "N30": -0.95, "C31": 0.33, "C35": 0.34, "Cl39": -0.59}, "work_function_eV": {"clean": 5.01, "with_it": 3.84}, "d_band_centre_of_the_bonded_atoms_when_clean_eV": -0.72, "moment_of_the_cell_μB": 2.89, "largest_move_of_a_slab_atom_Å": 0.32, "wavenumbers_cm-1": "896i 44 47 53 68 69 81 89 105 120 130 140 147 154 163 168 184 197 212 234 241 244 249 261 272 279 291 297 314 324 344 396 414 432 441 447 453 501 547 565 588 755 779 791 905 914 931 934 975 977 1002 1008 1020 1033 1061 1071 1082 1088 1126 1132 1154 1158 1172 1188 1216 1239 1248 1273 1297 1343 1347 1366 1368 1391 1394 1404 1411 1413 1418 1422 1425 1430 1431 1432 1434 1438 1442 1443 1447 1447 1452 1456 1911 2307 2777 2812 2824 2880 2891 2898 2900 2904 2906 2939 2958 2965 2976 2977 2980 2984 2987 2993 3010 3016 3018 3028 3067", "structure_Å": "Co1 0.00 0.00 1.69; C2 -1.98 0.90 1.94; H3 -2.04 1.94 2.32; H4 -1.29 0.40 2.72; C5 -3.31 0.20 2.18; H6 -4.33 -0.40 1.21; C7 -4.30 1.12 2.90; H8 -4.41 2.10 2.42; H9 -3.94 1.29 3.93; H10 -5.30 0.67 2.97; C11 -3.18 -1.11 2.97; H12 -4.16 -1.61 3.07; H13 -2.48 -1.81 2.51; H14 -2.82 -0.88 3.99; C15 0.51 -0.27 4.65; H16 -0.54 0.04 4.73; H17 1.05 0.00 5.58; H18 0.57 -1.36 4.53; N19 1.13 0.41 3.48; C20 0.97 1.87 3.66; H21 1.42 2.40 2.82; H22 1.46 2.20 4.60; H23 -0.10 2.13 3.71; C24 2.60 0.15 3.44; H25 3.05 0.62 4.34; H26 2.99 0.68 2.56; C27 3.03 -1.31 3.34; H28 2.38 -1.81 2.61; H29 4.06 -1.32 2.89; N30 3.01 -2.08 4.58; C31 3.06 -3.51 4.28; H32 3.99 -3.80 3.74; H33 2.20 -3.79 3.65; H34 3.01 -4.08 5.22; C35 4.10 -1.71 5.47; H36 4.05 -0.64 5.73; H37 4.03 -2.29 6.40; H38 5.10 -1.90 5.01; Cl39 -0.02 -2.43 1.84; Al(s) 1.23 0.84 -0.10; Al(s) -1.22 -0.88 -0.21; Co(s) -1.26 1.49 0.08; Co(s) 1.12 -1.68 -0.08; Co(s) -3.52 -0.02 -0.02; Co(s) -1.09 -3.30 -0.12"}}, "notes": ["Whatever has over nine atoms other than H is in a wider cell than the rest. Each energy is taken against its own cell's clean slab."], "doubts": ["Some of these results are doubtful; see the notes after them."], "notes_on_the_results": {"doubts": ["Co(CH3CH(CH2)CH3)(tmeda)Cl* has a moment, but r²SCAN+rVV10 would make the whole slab a magnet. So that method ran without spin, and its energy includes rev-vdW-DF2's change with spin, of -0.47 eV.", "Co(CH3CH(CH2)CH3)(tmeda)Cl* is 0.43 eV higher in rev-vdW-DF2 in the lowest pose found with no bond past the usual limit.", "Co(CH3C(CH2)CH3)(tmeda)Cl* has a moment, but r²SCAN+rVV10 would make the whole slab a magnet. So that method ran without spin, and its energy includes rev-vdW-DF2's change with spin, of -0.05 eV.", "The top has a moment, but r²SCAN+rVV10 would make the whole slab a magnet. So that method ran without spin, and its energy includes rev-vdW-DF2's change with spin, of -0.22 eV.", "The top has a moment in RPBE that differs from rev-vdW-DF2's by over 2 μB, so that energy may include the slab's own magnetism."]}, "run_times": ["a search for a fragment's poses with the learned potential PET-MAD (151 atoms): 1,270 s on 16 vCPUs (AMD EPYC).", "a search for a step's saddles with the learned potential PET-MAD, 2 runs (151 atoms): 2,344 to 3,788 s each on 16 vCPUs (Intel Xeon).", "rev-vdW-DF2 search for a saddle and its ends in our DFT code, with the learned potential PET-MAD choosing the steps, 4 runs (151 atoms): 6,384 to 35,180 s each on 16 vCPUs (AMD EPYC, Intel Xeon).", "rev-vdW-DF2 relaxation of a slab in our DFT code (112 atoms): 90 s on 16 vCPUs (AMD EPYC).", "rev-vdW-DF2 single point on a slab in our DFT code, with a search for lower electronic states, 4 runs (112 to 151 atoms): 52 to 1,877 s each on 16 vCPUs (AMD EPYC, Intel Xeon).", "r²SCAN+rVV10 single point on a slab in our DFT code, with a search for lower electronic states, 2 runs (112 to 151 atoms): 224 to 394 s each on 16 vCPUs (AMD EPYC, Intel Xeon).", "optB88-vdW single point on a slab in our DFT code, with a search for lower electronic states, 2 runs (112 to 151 atoms): 51 to 2,960 s each on 16 vCPUs (AMD EPYC, Intel Xeon).", "RPBE single point on a slab in our DFT code, with a search for lower electronic states, 2 runs (112 to 151 atoms): 48 to 2,566 s each on 16 vCPUs (AMD EPYC, Intel Xeon).", "searches for saddles and their ends with a learned potential, and not DFT (151 atoms): 35 s on one shared H100.", "rev-vdW-DF2 force constants of an adsorbate by finite differences in our DFT code, 7 runs (151 atoms): 1,574 to 7,049 s each on 16 vCPUs (AMD EPYC, Intel Xeon)."]}